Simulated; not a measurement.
{"formula": "Li4Ca2MgSi2N6", "space_group": "C2/m", "property": "point defect", "of": {"defect": "O on N's site", "site": ["N", "8j", 0.1776, 0.1442, 0.2521]}, "method": {"name": "HSE06 supercell at one k-point, with the atoms held where r²SCAN left them after a search in PBEsol, and corrected for its size", "program": "VASP 6.6.1, with our DFT code for the band gap and the permittivities, and pydefect 0.10.1 for the correction"}, "notes": ["Charges from +1 to −1 were calculated, in a supercell of 90 atoms whose images lie 9.8 Å apart. There, at one mean-value k-point, away from Γ, VASP relaxed twelve defect structures with PBEsol, and then, with r²SCAN, the best at each charge that the defect held. A relaxation stops, often at its first step in the second functional, once it is predicted to gain under 4 meV more in the first or 8 meV in the second, and that gain is counted. One that runs out of steps may have up to 50 meV left. The size correction (after Kumagai and Oba) uses a static permittivity of 10 to 31 by axis. Of two sites it is on the one that is lowest at a charge of +1, by 0.37 eV in PBEsol. Its other charges were started only there, and on another site its levels may differ.", "Only the nearest neighbours are listed, so longer bonds may be left out.", "The remaining notes are on the crystal's structure and ground state.", "The gap in r²SCAN is typically 20 to 30% too narrow, by our tests."], "caution": "Some of these results are doubtful; see the notes after them.", "values": {"host_band_gap_eV": 4.59, "stable_charges": null, "transition_levels": [{"charges": "+1/-1", "above_valence_band_eV": null, "below_conduction_band_eV": null}]}, "structure": {"cell": {"a": 5.876, "b": 9.774, "c": 5.597, "beta": 94.88}, "sites": [["Li", "8j", 0.1611, 0.1711, 0.6244], ["Ca", "4g", 0, 0.3221, 0], ["Mg", "2a", 0, 0, 0], ["Si", "4i", 0.3213, 0, 0.3674], ["N", "4i", 0.378, 0, 0.6873], ["N", "8j", 0.1776, 0.1442, 0.2521]], "relaxed_in": "r²SCAN", "starting_structure": "a calculated one from the Materials Project"}, "ground_state": {"method": "r²SCAN", "program": "our DFT code", "energy_above_hull_meV_per_atom": 0, "magnetic_order": "none"}, "notes_on_the_results": {"notes": ["VASP then ran HSE06 on two of the defect's structures and on the perfect cell, with the atoms held. Those are the states that were stable in r²SCAN or might become so, and the hybrid hasn't tested any other charge. The valence-band top is the perfect cell's highest level, moved by r²SCAN's step from its k-point to the true top, and the gap of 4.6 eV is HSE06's by our DFT code.", "As the Fermi level rises through the gap, the defect's charge seems to go from +1 to −1. (+1/−1) isn't settled: at a charge of 0, the search for a trapped electron found only one that has at most a quarter of its orbital on any one atom, and whose depth this method can't give. Such a carrier can still be a small polaron that one atom shares with its neighbours. By r²SCAN or r²SCAN+rVV10, with the self-interaction taken out, most that we examined had over two thirds of their orbital on seven atoms. Whatever that state's energy, the charges +1 and −1 cross 4.23 eV above the valence-band top and 0.36 eV below the conduction-band bottom, so the donor level is at least that deep. The charge of −1 may not be stable at all, since the state at a charge of 0 may lie lower.", "Counting from the valence-band top, the study from r²SCAN's energies, in the same gap, has (+1/−1) unsettled at 4.25 eV.", "At a charge of +1, it has 1 Si at 1.74 Å, 3 Li at 2.12 to 2.28 Å, 1 Mg at 2.30 Å and 2 Ca at 2.54 Å, where N had 1 Si at 1.74 Å, 3 Li at 2.11 to 2.18 Å, 1 Mg at 2.19 Å and 2 Ca at 2.42 to 2.48 Å. At a charge of −1, it has 1 Si at 1.78 Å, 1 Mg at 1.96 Å and 2 Ca at 2.17 to 2.20 Å, where N had 1 Si at 1.74 Å, 3 Li at 2.11 to 2.18 Å, 1 Mg at 2.19 Å and 2 Ca at 2.42 to 2.48 Å (of which 3 Li are now 2.38 to 3.15 Å away), and lies 0.8 Å off the site.", "HSE06 often makes so wide a gap too narrow, by a few tenths of an eV or, in the widest, by over 2 eV, so levels may lie further from one edge or both than is given, and one just inside the true gap may be missed."], "on_the_method": {"known_error": "Twenty donors' levels were 0.13 eV from measured ones on average, but the eight deeper than 0.1 eV were 0.3 off and the worst 1.2."}}, "run_times": {"this_property": ["Our DFT code, r²SCAN single point (15 atoms, 60 k-points): 8 s on 4 vCPUs (AMD EPYC).", "Our DFT code, HSE06 single point with band energies (15 atoms, 36 k-points, bands at 5 k-points): 34 s on 16 vCPUs (AMD EPYC).", "Our DFT code, r²SCAN single point with band energies (15 atoms, 126 k-points, bands at 4 k-points): 12 s on 4 vCPUs (AMD EPYC).", "Our DFT code, r²SCAN DFPT Γ-point phonons, permittivity and Born charges with their ground state (15 atoms, 60 k-points, further k-points of its own for the field's response): 26 s on 16 vCPUs (AMD EPYC).", "Our DFT code, r²SCAN DFPT Γ-point phonons with their ground state (15 atoms, 240 k-points): 39 s on 16 vCPUs (AMD EPYC).", "pydefect, finite-size charge corrections, 17 runs: 2 to 3 s each on 4 vCPUs, summing to 37 s.", "Its runs, timed or not, include those on the perfect crystal, and the semilocal search for the defect's structures."]}}